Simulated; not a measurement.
{"formula": "Ba4Ti3O10", "space_group": "Fmm2", "property": "point defect", "of": {"defect": "Nb on Ti's site", "site": ["Ti", "4a", 0, 0, 0.4855]}, "method": {"name": "DD-RSH-CAM supercell at one k-point, with the atoms held where r²SCAN left them after a search in PBEsol, and corrected for its size", "program": "Our DFT code for the hybrid's energies, with VASP 6.6.1 for the search and the defect's orbitals, our DFT code for the band gap and the permittivities, and pydefect 0.10.1 for the correction", "known_error": "Seventeen donors' levels were 0.19 eV from measured ones on average, but the six deeper than 0.1 eV were 0.4 off and the worst 1.7. Those checks against measurement, and any on this hybrid's levels in the notes, took its energies from VASP, and weren't repeated with our DFT code's, which are used here."}, "notes": ["Charges from +1 to −1 were calculated, in a supercell of 85 atoms whose images lie 9.0 Å apart. There, at one mean-value k-point, away from Γ, VASP relaxed eleven defect structures with PBEsol, and then, with r²SCAN, the best at each charge that the defect held. A relaxation stops, often at its first step in the second functional, once it is predicted to gain under 4 meV more in the first or 8 meV in the second, and that gain is counted. One that runs out of steps may have up to 50 meV left. The size correction (after Kumagai and Oba) uses a static permittivity of 29 to 44 by axis. Of two sites it is on the one that is lowest at a charge of +1, by 0.12 eV in PBEsol. Its other charges were started only there, and on another site its levels may differ.", "Only the nearest neighbours are listed, so longer bonds may be left out.", "The remaining notes are on the crystal's structure and ground state.", "The gap in r²SCAN is typically 20 to 30% too narrow, by our tests."], "caution": "Some of these results are doubtful; see the notes after them.", "structure": {"cell": {"a": 5.701, "b": 29.168, "c": 5.722}, "sites": [["Ba", "8c", 0, 0.0677, 0], ["Ba", "8c", 0, 0.2016, 0.0016], ["Ti", "4a", 0, 0, 0.4855], ["Ti", "8c", 0, 0.1374, 0.4879], ["O", "8c", 0, 0.068, 0.5158], ["O", "8c", 0, 0.2036, 0.5152], ["O", "8d", 0.244, 0, 0.2691], ["O", "16e", 0.2446, 0.1369, 0.2669]], "relaxed_in": "r²SCAN", "starting_structure": "a calculated one from the Materials Project"}, "values": {"host_band_gap_eV": 4.97, "stable_charges": [1, 0], "further_charges_may_be_stable": true, "transition_levels": [{"charges": "+1/0", "above_valence_band_eV": 4.18, "below_conduction_band_eV": 0.8}]}, "ground_state": {"method": "r²SCAN", "program": "our DFT code", "energy_above_hull_meV_per_atom": 3, "magnetic_order": "none"}, "notes_on_the_results": {"notes": ["VASP then ran DD-RSH-CAM on two of the defect's structures and on the perfect cell, with the atoms held. Those are the states that were stable in r²SCAN or might become so, with any other spin that lay lowest in PBEsol but that neither of the two could hold, and the hybrid hasn't tested any other charge. The valence-band top is the perfect cell's highest level, moved by r²SCAN's step from its k-point to the true top, and the gap of 5.0 eV is DD-RSH-CAM's by our DFT code. DD-RSH-CAM's share of exact exchange falls from 100% at short range to 20% at long range, which is the inverse of the crystal's electronic permittivity, and is half way between at 0.3 Å. Where a band edge is made of d levels whose shell isn't full, DD-RSH-CAM's gap can be far too wide: by 1 to 3 eV in the monoxides from MnO to NiO (Liu et al., 2020, J. Phys.: Condens. Matter 32, 015502). In our tests it is 0.7 eV too wide in TiO₂, whose shell is empty, and in LiCoO₂, whose cobalt has no moment, it is 6.5 eV where HSE06 gives 4.2. Our DFT code then ran each of VASP's DD-RSH-CAM supercells again, with its own PAW files, starting from VASP's spins, and sought no other spin. The hybrid's energies and forces, the potentials for its size corrections and the perfect cell's levels are all our DFT code's. VASP's runs give only the shapes and heights of the defect's orbitals, which decide whether a state counts, and the atoms' shares of the spin.", "As the Fermi level rises through the gap, the defect's charge goes from +1 to 0. (+1/0) lies 4.18 eV above the valence-band top and 0.80 eV below the conduction-band bottom. No negative state was found to be stable in the gap (but no starting structure put a second electron into the first one's distortion).", "Counting from the valence-band top, the study from r²SCAN's energies, in HSE06's gap of 3.8 eV, has (+1/0) at 3.61 eV. That puts (+1/0) 0.23 eV below HSE06's conduction-band bottom. That study's energy at a charge of 0 isn't plain r²SCAN's, whose self-interaction tends to spread a carrier. The trapped electron's energy is taken from its orbital, as calculated in the same structure without that carrier. Not all of that study's levels are settled. That study's figures are by VASP.", "At a charge of +1, it has 6 O at 1.95 to 2.11 Å, where Ti had 6 O at 1.86 to 2.18 Å. At a charge of 0, with one unpaired electron and 86% of the atoms' spin on one Ti, it has 6 O at 1.96 to 2.10 Å, where Ti had 6 O at 1.86 to 2.18 Å.", "At a charge of 0, DD-RSH-CAM leaves a force of 2.5 eV/Å, net of any in the perfect cell, on an atom, so that state might gain up to some tenths of an eV by relaxing.", "Where Nb has a partly filled d or f shell, its levels are less sure, since its structures and spins come from semilocal functionals, and a hybrid too can misplace such a shell. At a charge of −1 the extra electrons spread widely from each of the search's usual starting structures that settled in PBEsol, whose conduction band lies too low. So four distorted starting structures were relaxed again at a k-point where that band lies 0.20 eV higher. None gave a settled structure with those electrons localised in the gap. A DX centre isn't ruled out."]}, "run_times": {"this_property": ["Our DFT code, r²SCAN DFPT permittivity and Born charges with their ground state (17 atoms, 60 k-points, further k-points of its own for the field's response): 18 s on 16 vCPUs (AMD EPYC).", "Our DFT code, RPA@r²SCAN dielectric matrix at one q-point with its ground state (17 atoms, 9 k-points, 992 empty bands, 150 eV screening cutoff): 58 s on 16 vCPUs (AMD EPYC).", "Our DFT code, DD-RSH-CAM single point (17 atoms, 49 k-points): 92 s on 16 vCPUs (AMD EPYC).", "Our DFT code, DD-RSH-CAM's screened stand-in single point with band energies (17 atoms, 49 k-points, bands at 4 k-points): 2.6 min on 16 vCPUs (AMD EPYC).", "Our DFT code, r²SCAN single point (17 atoms, 40 k-points): 17 s on 4 vCPUs (AMD EPYC).", "Our DFT code, HSE06 single point with band energies (17 atoms, 49 k-points, bands at 4 k-points): 2.2 min on 16 vCPUs (AMD EPYC).", "Our DFT code, r²SCAN single point with band energies (17 atoms, 81 k-points, bands at 4 k-points): 24 s on 4 vCPUs (AMD EPYC).", "Our DFT code, r²SCAN DFPT Γ-point phonons, permittivity and Born charges with their ground state (17 atoms, 60 k-points, further k-points of its own for the field's response): 45 s on 16 vCPUs (AMD EPYC).", "pydefect, finite-size charge corrections, 19 runs: 2 to 6 s each on 4 vCPUs (AMD EPYC), summing to 52 s.", "Our DFT code, DD-RSH-CAM single point of a supercell, 3 runs (85 atoms, 1 k-point): from 3.2 min to 19 min (spin-polarised) on 4 vCPUs (Intel Xeon), summing to 29 min.", "Its runs, timed or not, include those on the perfect crystal, and the semilocal search for the defect's structures."]}}